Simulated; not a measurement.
{"formula": "La2RuAuC", "space_group": "P4/mmm", "property": "relaxed structure and formation energy", "method": {"name": "r²SCAN", "program": "dft", "known_error": "On alloys and other crystals with few anions or none in our tests, it missed measured formation enthalpies by 0.05 eV per atom and volumes by 1.5% on average. Its competing phases and elements may have used any of our builds. Put on one zero, their energies agreed within 0.13 meV per atom in nine of ten, but about one magnetic run in fifty ended in another state."}, "notes": ["A learned potential took the relaxation's first steps, and DFT finished it. No distortion of lower symmetry was looked for, except any that an order of spins or orbitals brings, so the crystal may be unstable against one.", "The values with spin–orbit coupling rest on a further run, with no atom moved. All the others leave it out.", "The hull is built from a list of measured and predicted phases of these elements, in the same method. Most of those were relaxed by a learned potential and then loosely by DFT, which in a few left the potential's cell as it was.", "In our tests the cohesive energies of 22 transition metals missed by 0.4 eV per atom on average, and a compound carries its elements' errors in proportion.", "The states at the Fermi level are averaged over about 0.1 eV.", "Our list of phases has no other structure of this formula, so none was compared."], "structure": {"cell": {"a": 5.342, "c": 3.885}, "sites": [["La", "2e", 0, 0.5, 0.5], ["Ru", "1a", 0, 0, 0], ["Au", "1c", 0.5, 0.5, 0], ["C", "1b", 0, 0, 0.5]], "relaxed_in": "r²SCAN", "before_relaxation": {"source": "a calculated one from the Alexandria database", "space_group": "P4/mmm", "cell": {"a": 5.339, "c": 3.914}, "sites": [["La", "2e", 0, 0.5, 0.5], ["Ru", "1a", 0, 0, 0], ["Au", "1c", 0.5, 0.5, 0], ["C", "1b", 0, 0, 0.5]]}}, "values": {"formation_energy_eV_per_atom": -0.523, "energy_above_hull_meV_per_atom": 27, "cohesive_energy_eV_per_atom": 5.56, "band_gap_eV": 0.0, "states_at_fermi_level_per_eV_per_atom": 0.47, "unenhanced_sommerfeld_coefficient_mJ_per_K2_per_mol_of_atoms": 1.1, "density_g_per_cm3": 8.8, "volume_Å3_per_atom": 22.17, "magnetic_order": "none", "formation_energy_with_spin_orbit_eV_per_atom": -0.525, "band_gap_with_spin_orbit_eV": 0.0, "states_at_fermi_level_with_spin_orbit_per_eV_per_atom": 0.47, "dimensions_of_bonding": 3, "is_polar": false, "nearest_neighbours_Å": {"Ru–C": 1.94, "La–C": 2.67, "La–Au": 3.3}, "neighbours": {"La": "2 C at 2.67 Å (180° apart), 4 Ru at 3.30 Å, 4 Au at 3.30 Å and 6 La (4 at 3.78 and 2 at 3.89 Å)", "Ru": "2 C at 1.94 Å (180° apart) and 8 La at 3.30 Å", "Au": "8 La at 3.30 Å", "C": "2 Ru at 1.94 Å (180° apart) and 4 La at 2.67 Å [CRu₂La₄ octahedron]"}, "shortest_distances_of_other_pairs_Å": {"Ru–Au": 3.78, "Ru–Ru": 3.89, "Au–Au": 3.89}, "lowest_mixture_of_other_formulas": [{"formula": "La7Ru4C9", "space_group": "C2/m", "share_of_atoms": 0.444, "formation_energy_eV_per_atom": -0.371, "structure_is_by_analogy": true}, {"formula": "La4RuAu3", "space_group": "Pm", "share_of_atoms": 0.356, "formation_energy_eV_per_atom": -0.747, "structure_is_by_analogy": true}, {"formula": "LaAu", "space_group": "Cmcm", "share_of_atoms": 0.133, "formation_energy_eV_per_atom": -0.9, "structure_is_from": "the Materials Project"}, {"formula": "Ru", "share_of_atoms": 0.067}], "energy_above_that_mixture_meV_per_atom": 27}, "notes_on_the_results": {"notes": ["The formation energy is relative to double hcp La, hcp Ru, fcc Au and graphite.", "No lower state came from starting with parallel or opposed spins."]}, "run_times": {"relaxation_and_ground_state": ["The learned potential PET-MAD, first guess at the structure, which DFT may not use (5 atoms): 13 s on 4 vCPUs (AMD EPYC).", "r²SCAN single point, 12 runs: from 6 s (5 atoms, 300 k-points, light settings) to 29 s (10 atoms, 160 k-points, spin-polarised, light settings) on 4 vCPUs (AMD EPYC), summing to 2.5 min.", "r²SCAN relaxation, 2 runs (5 atoms): 13 s (350 k-points, 5 steps) and 19 s (784 k-points, 4 steps) on 4 vCPUs (AMD EPYC).", "r²SCAN single point with band energies (5 atoms, 384 k-points, bands at 198 k-points): 11 s on 4 vCPUs (AMD EPYC).", "r²SCAN single point with density of states (5 atoms, 250 k-points, 2,000-point k-mesh for the density of states): 16 s on 4 vCPUs (AMD EPYC).", "r²SCAN+SOC single point with density of states (5 atoms, 250 k-points, 2,000-point k-mesh for the density of states): 16 s on 16 vCPUs (AMD EPYC).", "Together these used 19 vCPU-minutes."]}}